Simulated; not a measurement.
{"formula": "La12Co6Te", "space_group": "Im-3", "property": "magnetocrystalline anisotropy and orbital moments", "method": {"name": "r²SCAN with spin–orbit coupling, in the projected form, by second variation, summed by tetrahedra", "program": "dft", "known_error": "On 20 ferromagnetic metals in our tests, given their measured structures and orders, it had the measured easy direction for 16 and the anisotropy constant within a factor of two for 10, but another order can reverse its sign. r²SCAN has no unique form for spins that can tilt. On 60 random magnets with small cells, in the DFT code but with smearing, older PAW data and coarser k-meshes, the spin–orbit part in its multicollinear form, which we trust less, differed from the projected form's by a median of 21%, and had the other sign for 6. In the projected form, second variation came within 10% of self-consistent runs for 56 of the 58 of those that had both."}, "notes": ["In the calculated order, spins are parallel out to 2.26 Å, and opposed in 2/3 of the Co–Co pairs at 4.16 Å. The real crystal's pattern can be another.", "The anisotropy is for 0 K, and includes the dipolar energy. We haven't tested the orbital moments against measurements.", "The remaining notes are on the crystal's structure and ground state.", "r²SCAN can give a metal moments that are too large, or that the real one lacks, and can choose the wrong order."], "caution": "The crystal's structure or ground state is in some doubt; see the notes after the results.", "values": {"anisotropy_constant_MJ_per_m3": 0.085, "anisotropy_energy_meV_per_magnetic_atom": 0.048, "easy_axis": "a", "hard_axis": "b", "direction_is_clear_of_the_k_point_error": true, "orbital_moments_μB": {"spins along a": {"La": -0.005, "Co": 0.041}, "spins along c": {"La": -0.003, "Co": 0.045}}}, "structure": {"cell": {"a": 10.259}, "sites": [["La", "24g", 0, 0.1949, 0.3143], ["Co", "12e", 0.1103, 0, 0.5], ["Te", "2a", 0, 0, 0]], "relaxed_in": "r²SCAN", "starting_structure": "a calculated one from the Alexandria database"}, "ground_state": {"method": "r²SCAN", "program": "dft", "energy_above_hull_meV_per_atom": 82, "magnetic_order": "ferrimagnetic"}, "notes_on_the_results": {"notes": ["Spin–orbit coupling is added to the collinear state by second variation. In r²SCAN the spin moments within atomic spheres are La 0.02, −0.01 and −0.08; Co 0.88, 0.83 and −0.98 μB.", "The easiest direction is a. Spins along c cost 0.048 meV per magnetic atom more, and along b, the hardest, 0.102. The barrier between the first two is K = 0.085 MJ/m³, to within about 0.014 from the k-points and how they are summed. The order has less symmetry than the crystal, and these directions are for one of its domains.", "In meV per magnetic atom, the energy along c less that along a is made of +0.064 from spin–orbit coupling in second variation with smearing, −0.015 from removing the smearing and −0.001 from the dipolar fields between the atoms (without a sample's shape). Half the change in each element's spin–orbit energy is La +0.047, Co +0.010, Te +0.005. That splits what two elements cause together equally between them, and would add up to the first part if second order were exact.", "Orbital moments are means over a site's atoms, projected on orthogonalised (Löwdin) atomic orbitals, in second variation, and positive where parallel to the atom's spin.", "The dipolar part is summed over the spin density of the run without spin–orbit coupling. It leaves out each atom's field on itself, taking an atom to be all the points that lie nearest to it.", "In its projected form, r²SCAN sees the spin density only along the direction that is being tested, so a tilt of the spins away from that direction has no exchange field.", "The finest k-mesh has 768 points. The directions' energies are summed on it by tetrahedra, which have no smearing but converge more slowly with the k-mesh. The density, the spin and orbital moments and the elements' shares have a Gaussian smearing of 0.1 eV. The PAW data and the cutoff, of 561 eV, are the defaults of the DFT code.", "The remaining notes are on the crystal's structure and ground state.", "A non-collinear magnetic order, of which none was calculated, is likely to be lower.", "In its magnetic order, a distortion strains the crystal by up to 0.3% and shifts atoms by up to 0.01 Å, which is averaged out in the structure that is given."]}, "run_times": {"this_property": ["r²SCAN single point (19 atoms, 96 k-points, spin-polarised): 2.5 min on 8 vCPUs (Intel Xeon).", "NumPy and SciPy, dipolar sum over the spin density: 27 s on 8 vCPUs (Intel Xeon).", "r²SCAN single point with force-theorem magnetic anisotropy, continued from the converged state, 2 runs (19 atoms, 96 k-points, spin-polarised): 4.3 min and 15 min (768-point k-mesh for the non-self-consistent bands) on 8 vCPUs (Intel Xeon).", "Together these used 3.0 vCPU-hours."]}}